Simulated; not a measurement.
{"material": "amorphous SiO₂/largely crystalline HfO₂ with an oxide layer of 50% In and 50% Li, at 3.6×10¹⁴ cations/cm²", "family": "thinner and thicker dipole layers between amorphous silica and largely crystalline hafnia", "design": {"dopant": "Li", "codopant": "In", "share": 50, "cations": 4}, "added_cations_1e14_per_cm2": {"In": 1.81, "Li": 1.81}, "method": "Learned potentials made this structure. NEP89 quenched the two films, and PET-MAD relaxed them, and then, with every mass set to 25 u, melted the middle of the stack at 5000 K, held it at 3200 K for 4.5 ps, cooled it to 1400 K in 9 ps and then to 100 K, and relaxed it. r²SCAN at 500 eV (PAW, Γ point, dipole correction) then relaxed it for up to 12 steps, towards 0.12 eV/Å. Atoms tagged 0 stayed where the potentials put them, and those tagged 2 moved as one body. The undoped stacks' and crystalline oxides' values were calculated beforehand in the DFT code, with the same PAW files. A threshold shift is the vacuum step of a blank, which is the same stack with a layer of HfO₂, less this stack's. The blank's layer has as many cations as this one. What HSE06 adds to the blank is taken from a blank with eight. No cell was tested for whether bonds still join the silica to the hafnia.", "check_against_measurements": "At this dose the method failed its check. With La, Al and Y, mean shifts from the blank were 0.165 V off, where predicting no shift gives 0.166, though the three came out in the measured order. From the stack with no layer, which wasn't the check's zero, they were 0.05 V off. The measured values were interpolated or scaled from other doses, and the other elements and quantities are unchecked at this one. No measured shift was compared for In. No measured shift was compared for Li.", "limits": "There is no silicon channel, gate metal or fixed charge, and the layer was put at the interface by hand. The potentials have no explicit long-range electrostatics. PET-MAD's energies favour large dipoles more than r²SCAN's do, so it probably exaggerates differences between layers. The slab's free faces can set its gap. The melt's height is fixed by an assumed volume for each oxide, which the added thickness mostly repeats.", "note": "This is one small glass. Its step scatters from glass to glass by 0.6 to 1.2 V, depending on the layer, so only the mean of many is a prediction. A state's shares are as the DFT code divides it among the atoms, and another division would give other shares.", "zero_of_the_shifts": "The blank only adds HfO₂ to HfO₂, which should shift nothing, yet its vacuum step lies 0.21 ± 0.05 V from that of the stack with no layer, for an unknown cause. So the zero of these shifts is unsure by about that much, and those from the blank were mostly more negative than the measured ones.", "threshold_shift_of_all_cells_V": {"mean": -0.477, "standard_error": 0.083, "cells": 128, "mean_from_the_stack_with_no_layer": -0.264}, "r2SCAN": {"vacuum_step_hafnia_less_silica_eV": -1.174, "slab_gap_eV": 3.219, "highest_filled_state_shares": {"Si": 0.04, "O": 0.93, "Hf": 0.01, "In": 0.0, "Li": 0.01}, "lowest_empty_state_shares": {"Si": 0.03, "O": 0.51, "Hf": 0.09, "In": 0.37, "Li": 0.01}, "threshold_shift_V": 0.243, "largest_force_left_eV_per_angstrom": 0.101, "dopants": {"In": {"effective_coordination_number": 4.42, "oxygen_bond_angstrom": 2.102, "share_of_its_oxygens_on_Si": 0.78, "share_of_its_oxygens_on_Hf": 0.67}, "Li": {"effective_coordination_number": 3.08, "oxygen_bond_angstrom": 1.964, "share_of_its_oxygens_on_Si": 0.43, "share_of_its_oxygens_on_Hf": 0.71}}, "Si_O_Si_bridges": 40, "oxygens_on_one_Si": 16, "O_O_bonds": 0}, "structure_from_the_learned_potentials": {"cell_angstrom": [10.5, 10.5, 27.0], "elements": "Si O Si O O Si Si O Si O O O O Si O Si O O O O Si O Si O O Si Si Si O O O O Si O O Si O O O Si O O O Si O Si O O O O O O O Si Si O O O O O O O Si Si Si O Si O O Si O O O Hf O O O Hf Hf O Hf O O O O O O O O O O Hf O O O Hf O O O Hf O O O O O Hf O O O Hf O Hf O Hf Hf O Hf O O O O O Hf Hf O Hf Hf O O O Hf O Hf Hf O O Hf O O O Hf O Hf Hf In Li In O O O Li O", "tags": "00001100011011111111101000011110101011010100110101001100111000000000110012211121221212212221111111212211222122122122121112221111221221122122211111111111", "positions_angstrom": [[4.75, 7.036, 8.455], [2.42, 5.132, 5.709], [0.911, 1.338, 5.974], [9.968, 1.146, 5.205], [8.22, 0.635, 12.002], [7.424, 5.74, 9.112], [4.015, 5.354, 6.087], [6.361, 6.863, 8.665], [9.177, 10.267, 5.638], [10.146, 8.344, 9.378], [2.614, 2.135, 11.178], [8.077, 5.046, 7.808], [3.224, 6.825, 15.686], [4.217, 1.794, 10.897], [6.761, 4.592, 9.999], [9.868, 7.605, 13.443], [3.151, 4.718, 9.967], [9.694, 7.966, 11.904], [4.539, 1.142, 9.418], [2.182, 8.566, 9.338], [1.743, 4.695, 9.236], [4.184, 5.686, 7.696], [3.001, 8.102, 10.658], [8.884, 2.545, 7.92], [4.571, 6.675, 5.299], [6.017, 2.934, 6.062], [1.333, 4.062, 6.303], [3.754, 10.178, 12.739], [2.437, 7.082, 11.759], [4.926, 3.298, 13.923], [4.708, 0.844, 12.144], [9.097, 10.41, 7.278], [5.703, 2.302, 14.832], [2.568, 8.235, 5.318], [3.279, 9.494, 11.373], [8.727, 3.839, 6.947], [0.568, 8.466, 14.162], [7.05, 1.033, 9.559], [7.56, 3.459, 5.857], [9.026, 7.963, 10.432], [10.188, 4.301, 6.31], [5.081, 3.123, 11.105], [1.618, 2.688, 5.468], [0.97, 7.788, 8.671], [1.119, 6.176, 8.901], [8.173, 0.262, 10.419], [4.386, 8.223, 7.395], [7.537, 3.572, 12.275], [6.209, 0.022, 7.314], [9.588, 0.739, 9.728], [0.701, 8.116, 7.136], [10.209, 9.089, 5.118], [0.779, 3.879, 10.335], [1.436, 3.162, 11.643], [6.171, 10.5, 5.684], [0.667, 1.459, 7.574], [8.467, 6.504, 10.09], [9.236, 3.571, 14.752], [4.291, 7.362, 9.97], [5.818, 1.536, 5.223], [7.659, 10.104, 5.108], [1.819, 3.884, 7.824], [4.148, 8.184, 5.772], [5.887, 1.155, 8.424], [1.2, 8.951, 5.832], [4.926, 4.071, 5.67], [9.696, 1.158, 8.164], [5.078, 9.391, 5.183], [7.925, 9.155, 10.373], [6.259, 4.162, 11.468], [1.77, 10.483, 5.844], [5.759, 2.565, 7.633], [4.393, 8.754, 17.031], [4.339, 2.533, 21.468], [0.339, 9.537, 19.879], [9.429, 2.571, 17.448], [2.469, 0.325, 13.495], [2.831, 9.74, 17.869], [7.005, 7.783, 20.365], [9.78, 8.193, 16.648], [4.342, 6.032, 21.466], [3.196, 0.784, 21.889], [4.277, 0.575, 18.176], [5.638, 7.782, 21.837], [6.677, 9.293, 15.786], [0.341, 6.035, 19.879], [5.589, 9.536, 19.881], [6.481, 3.277, 15.956], [0.386, 4.283, 21.834], [8.115, 2.533, 20.076], [8.117, 6.034, 20.074], [1.03, 0.473, 14.755], [6.876, 4.043, 18.25], [5.559, 5.402, 12.289], [1.638, 4.234, 18.224], [2.774, 5.658, 17.401], [7.01, 1.478, 14.192], [6.861, 1.046, 18.167], [8.445, 4.284, 21.887], [1.003, 7.712, 16.007], [5.586, 2.535, 19.88], [3.197, 7.784, 21.888], [9.603, 0.589, 14.285], [2.059, 7.66, 17.995], [0.336, 2.532, 19.876], [9.591, 2.532, 21.464], [3.195, 4.284, 21.892], [1.586, 0.783, 18.242], [5.637, 4.282, 21.836], [9.594, 9.532, 21.467], [4.278, 4.413, 17.506], [9.59, 6.032, 21.464], [0.389, 0.784, 21.836], [8.216, 3.875, 16.703], [1.754, 4.284, 20.363], [2.867, 9.534, 20.077], [0.802, 2.514, 17.688], [5.59, 6.033, 19.88], [10.216, 6.042, 13.717], [8.642, 5.736, 16.682], [1.174, 5.496, 15.969], [8.448, 0.785, 21.891], [4.341, 9.534, 21.466], [7.004, 0.784, 20.366], [1.188, 2.301, 15.636], [7.915, 7.505, 16.344], [4.805, 7.952, 15.257], [6.192, 6.6, 15.43], [2.864, 2.534, 20.078], [2.868, 6.032, 20.077], [5.378, 2.542, 17.727], [5.637, 0.785, 21.838], [1.754, 0.783, 20.362], [0.552, 4.386, 14.364], [0.207, 2.652, 12.646], [8.116, 9.534, 20.083], [1.756, 7.784, 20.363], [1.794, 9.653, 16.11], [8.447, 7.781, 21.891], [0.388, 7.785, 21.835], [7.003, 4.284, 20.363], [6.97, 8.014, 18.091], [5.992, 9.84, 17.71], [8.709, 2.301, 13.17], [3.574, 5.394, 11.82], [5.738, 4.965, 14.218], [7.777, 10.039, 14.114], [8.45, 8.046, 14.193], [2.009, 4.252, 12.798], [4.574, 9.145, 13.689], [5.812, 5.586, 18.034], [4.971, 1.403, 15.976]]}, "structure_after_r2SCAN": {"cell_angstrom": [10.5, 10.5, 27.0], "elements": "Si O Si O O Si Si O Si O O O O Si O Si O O O O Si O Si O O Si Si Si O O O O Si O O Si O O O Si O O O Si O Si O O O O O O O Si Si O O O O O O O Si Si Si O Si O O Si O O O Hf O O O Hf Hf O Hf O O O O O O O O O O Hf O O O Hf O O O Hf O O O O O Hf O O O Hf O Hf O Hf Hf O Hf O O O O O Hf Hf O Hf Hf O O O Hf O Hf Hf O O Hf O O O Hf O Hf Hf In Li In O O O Li O", "tags": "00001100011011111111101000011110101011010100110101001100111000000000110012211121221212212221111111212211222122122122121112221111221221122122211111111111", "positions_angstrom": [[4.75, 7.036, 8.455], [2.42, 5.132, 5.709], [0.911, 1.338, 5.974], [9.968, 1.146, 5.205], [8.252, 0.591, 11.978], [7.428, 5.742, 9.104], [4.015, 5.354, 6.087], [6.361, 6.863, 8.665], [9.177, 10.267, 5.638], [10.117, 8.351, 9.309], [2.648, 2.114, 11.108], [8.077, 5.046, 7.808], [3.406, 6.892, 15.56], [4.251, 1.818, 10.847], [6.776, 4.582, 9.974], [10.021, 7.621, 13.362], [3.138, 4.737, 9.962], [9.8, 7.944, 11.821], [4.535, 1.142, 9.38], [2.155, 8.552, 9.398], [1.736, 4.704, 9.224], [4.184, 5.686, 7.696], [3.027, 8.088, 10.682], [8.884, 2.545, 7.92], [4.571, 6.675, 5.299], [6.017, 2.934, 6.062], [1.333, 4.062, 6.303], [3.903, 10.195, 12.676], [2.512, 7.076, 11.812], [4.982, 3.31, 13.83], [4.812, 0.88, 12.065], [9.097, 10.41, 7.278], [5.796, 2.329, 14.729], [2.568, 8.235, 5.318], [3.4, 9.481, 11.34], [8.727, 3.839, 6.947], [0.713, 8.538, 14.026], [7.045, 1.018, 9.562], [7.56, 3.459, 5.857], [9.042, 7.951, 10.396], [10.188, 4.301, 6.31], [5.073, 3.176, 11.057], [1.618, 2.688, 5.468], [0.97, 7.788, 8.671], [1.104, 6.178, 8.892], [8.177, 0.232, 10.397], [4.386, 8.223, 7.395], [7.592, 3.541, 12.209], [6.209, 0.022, 7.314], [9.589, 0.728, 9.721], [0.701, 8.116, 7.136], [10.209, 9.089, 5.118], [0.777, 3.87, 10.303], [1.48, 3.14, 11.577], [6.171, 10.5, 5.684], [0.667, 1.459, 7.574], [8.477, 6.491, 10.084], [9.339, 3.604, 14.631], [4.287, 7.332, 9.964], [5.818, 1.536, 5.223], [7.659, 10.104, 5.108], [1.819, 3.884, 7.824], [4.148, 8.184, 5.772], [5.887, 1.155, 8.424], [1.2, 8.951, 5.832], [4.926, 4.071, 5.67], [9.696, 1.158, 8.164], [5.078, 9.391, 5.183], [7.924, 9.127, 10.366], [6.3, 4.155, 11.45], [1.77, 10.483, 5.844], [5.759, 2.565, 7.633], [4.583, 8.818, 16.898], [4.568, 2.574, 21.324], [0.568, 9.577, 19.736], [9.597, 2.623, 17.323], [2.621, 0.325, 13.443], [3.01, 9.785, 17.728], [7.234, 7.823, 20.221], [10.015, 8.152, 16.529], [4.571, 6.072, 21.323], [3.425, 0.824, 21.746], [4.472, 0.611, 18.096], [5.867, 7.822, 21.694], [6.859, 9.301, 15.668], [0.57, 6.076, 19.736], [5.819, 9.576, 19.737], [6.589, 3.335, 15.816], [0.615, 4.323, 21.69], [8.344, 2.573, 19.932], [8.347, 6.074, 19.93], [1.138, 0.505, 14.644], [7.059, 4.077, 18.117], [5.64, 5.416, 12.273], [1.847, 4.258, 18.09], [2.963, 5.702, 17.286], [7.103, 1.5, 14.12], [7.056, 1.092, 18.007], [8.675, 4.324, 21.744], [1.226, 7.729, 15.822], [5.816, 2.575, 19.737], [3.426, 7.824, 21.745], [9.691, 0.603, 14.237], [2.272, 7.71, 17.866], [0.565, 2.572, 19.733], [9.82, 2.572, 21.32], [3.424, 4.324, 21.748], [1.794, 0.85, 18.089], [5.866, 4.323, 21.693], [9.823, 9.573, 21.324], [4.463, 4.463, 17.409], [9.819, 6.072, 21.321], [0.618, 0.825, 21.693], [8.353, 3.886, 16.564], [1.983, 4.324, 20.22], [3.096, 9.575, 19.934], [0.963, 2.563, 17.579], [5.819, 6.073, 19.736], [10.402, 6.081, 13.701], [8.825, 5.731, 16.525], [1.394, 5.487, 15.857], [8.677, 0.826, 21.748], [4.57, 9.574, 21.322], [7.233, 0.824, 20.222], [1.298, 2.372, 15.49], [8.138, 7.522, 16.239], [5.019, 7.982, 15.152], [6.363, 6.602, 15.382], [3.094, 2.575, 19.935], [3.097, 6.073, 19.934], [5.541, 2.571, 17.619], [5.866, 0.825, 21.695], [1.983, 0.823, 20.218], [0.701, 4.362, 14.326], [0.285, 2.57, 12.558], [8.345, 9.574, 19.94], [1.985, 7.824, 20.219], [1.934, 9.704, 15.986], [8.676, 7.821, 21.747], [0.617, 7.825, 21.692], [7.232, 4.324, 20.219], [7.193, 8.061, 17.969], [6.187, 9.88, 17.587], [8.8, 2.305, 13.116], [3.65, 5.371, 11.799], [5.855, 4.962, 14.215], [7.871, 10.038, 13.955], [8.606, 8.054, 14.113], [2.067, 4.22, 12.731], [4.797, 9.194, 13.587], [6.002, 5.624, 17.878], [5.075, 1.438, 15.881]]}, "run_times": ["melt and quench of 2 cells with the learned potential PET-MAD, 64 runs (152 atoms): 3,425 to 6,943 s each on 4 vCPUs (AMD EPYC, Intel Xeon).", "r²SCAN relaxation, 128 runs (152 atoms): 103 to 882 s each on 16 vCPUs (AMD EPYC, Intel Xeon).", "HSE06 single point, 4 runs (152 atoms): 341 to 690 s each on 16 vCPUs (AMD EPYC, Intel Xeon)."]}